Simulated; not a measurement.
{"formula": "Ti3V3Sb2", "space_group": "R32", "property": "relaxed structure and formation energy", "method": {"name": "r²SCAN", "program": "dft", "known_error": "On magnetic metals in our tests, it missed measured formation enthalpies by 0.08 eV per atom and volumes by 2% on average. Its competing phases and elements may have used any of our builds. Put on one zero, their energies agreed within 0.13 meV per atom in nine of ten, but about one magnetic run in fifty ended in another state."}, "notes": ["A learned potential took the relaxation's first steps, and DFT finished it. No distortion of lower symmetry was looked for, except any that an order of spins or orbitals brings, so the crystal may be unstable against one.", "The values with spin–orbit coupling rest on a further run, with no atom moved and the spins started along c. All the others leave it out.", "The hull is built from a list of measured and predicted phases of these elements, in the same method. Most of those were relaxed by a learned potential and then loosely by DFT, which in a few left the potential's cell as it was.", "In our tests the cohesive energies of 22 transition metals missed by 0.4 eV per atom on average, and a compound carries its elements' errors in proportion.", "The states at the Fermi level are averaged over about 0.1 eV.", "The formation energy is relative to ω-Ti (lower in r²SCAN than its usual form), bcc V and rhombohedral Sb.", "Our list of phases has no other structure of this formula, so none was compared.", "r²SCAN can give a metal moments that are too large, or that the real one lacks, and can choose the wrong order."], "caution": "Some of these results are doubtful; see the notes after them.", "structure": {"cell": {"a": 7.208, "c": 8.737}, "sites": [["Ti", "9d", 0.7497, 0, 0], ["V", "9e", 0.2531, 0, 0.5], ["Sb", "6c", 0, 0, 0.2519]], "relaxed_in": "r²SCAN", "before_relaxation": {"source": "a calculated one from the Open Quantum Materials Database", "space_group": "R32", "cell": {"a": 7.156, "c": 8.753}, "sites": [["Ti", "9d", 0.748, 0, 0], ["V", "9e", 0.2491, 0, 0.5], ["Sb", "6c", 0, 0, 0.2523]]}}, "values": {"formation_energy_eV_per_atom": -0.327, "energy_above_hull_meV_per_atom": 53, "cohesive_energy_eV_per_atom": 4.47, "band_gap_eV": 0.0, "states_at_fermi_level_per_eV_per_atom": 1.08, "unenhanced_sommerfeld_coefficient_mJ_per_K2_per_mol_of_atoms": 2.54, "density_g_per_cm3": 6.84, "volume_Å3_per_atom": 16.38, "magnetic_order": "antiferromagnetic", "kind_of_order_is_decided_in_this_method": true, "net_moment_μB_per_formula_unit": 0.0, "formation_energy_with_spin_orbit_eV_per_atom": -0.325, "band_gap_with_spin_orbit_eV": 0.0, "states_at_fermi_level_with_spin_orbit_per_eV_per_atom": 1.08, "dimensions_of_bonding": 3, "is_polar": false, "nearest_neighbours_Å": {"Ti–V": 2.54, "V–Sb": 2.83}, "neighbours": {"Ti": "6 V (2 at 2.54, 2 at 3.09 and 2 at 3.12 Å), 4 Sb (2 at 2.84 and 2 at 2.85 Å) and 4 Ti (2 at 3.09 and 2 at 3.12 Å)", "V": "6 Ti (2 at 2.54, 2 at 3.09 and 2 at 3.12 Å), 4 Sb (2 at 2.83 and 2 at 2.84 Å) and 4 V (2 at 3.08 and 2 at 3.16 Å)", "Sb": "6 V (3 at 2.83 and 3 at 2.84 Å) and 6 Ti (3 at 2.84 and 3 at 2.85 Å) [icosahedron]"}, "lowest_mixture_of_other_formulas": [{"formula": "Ti2Sb", "space_group": "Cmce", "share_of_atoms": 0.562, "formation_energy_eV_per_atom": -0.551, "structure_is_from": "our own calculations"}, {"formula": "V3Sb", "space_group": "Pm-3n", "share_of_atoms": 0.25, "formation_energy_eV_per_atom": -0.278, "structure_is_from": "the Materials Project"}, {"formula": "V", "share_of_atoms": 0.188}], "energy_above_that_mixture_meV_per_atom": 53}, "notes_on_the_results": {"notes": ["In its magnetic order, a distortion strains the crystal by up to 0.2%, which is averaged out in the structure that is given."]}, "run_times": {"relaxation_and_ground_state": ["The learned potential PET-OMat, first guess at the structure, which DFT may not use (8 atoms): 9 s on 4 vCPUs (AMD EPYC).", "r²SCAN single point, 5 runs (8 atoms): from 10 s (500 k-points, light settings) to 36 s (686 k-points, spin-polarised) on 4 vCPUs (AMD EPYC), summing to 1.8 min.", "r²SCAN single point, 9 runs (spin-polarised): from 15 s (8 atoms, 500 k-points, light settings) to 71 s (16 atoms, 250 k-points, light settings) on 16 vCPUs (AMD EPYC), summing to 5.4 min.", "r²SCAN relaxation, 2 runs (spin-polarised): 18 s (8 atoms, 320 k-points, 6 steps) and 54 s (16 atoms, 144 k-points, 5 steps) on 16 vCPUs (AMD EPYC).", "r²SCAN single point (16 atoms, 250 k-points, spin-polarised, light settings): 72 s on 16 vCPUs (AMD EPYC).", "r²SCAN single point with band energies (16 atoms, 432 k-points, bands at 233 k-points, spin-polarised): 1.9 min on 16 vCPUs (AMD EPYC).", "r²SCAN single point with density of states (16 atoms, 64 k-points, 512-point k-mesh for the density of states, spin-polarised): 43 s on 16 vCPUs (AMD EPYC).", "r²SCAN+SOC single point with density of states (16 atoms, 64 k-points, 512-point k-mesh for the density of states): 94 s on 16 vCPUs (AMD EPYC).", "Together these used 3.3 vCPU-hours."]}}